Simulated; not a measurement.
{"formula": "GaV4S8", "space_group": "F-43m", "property": "surface energy and work function", "of": {"face": "(1 1 0)", "termination": "S, with S at 0.10 Å and V at 0.40 Å beneath it as cut"}, "method": {"name": "r²SCAN on a slab", "program": "dft", "known_error": "In our r²SCAN tests on four faces of Fe and Ni, work functions were 0.25 to 1.0 eV too low, and Fe's mean surface energy matched measurement; other magnets' are untested."}, "notes": ["Those differ slightly, which adds to the error of any difference between the runs, and can by itself fail a check.", "The surface stress is rough: in our test on one face of a metal, it went from 0.8 to 1.9 N/m with the mesh and the thickness.", "The moments are sizes, for each element's outermost atoms, however deep those lie. Each is within a sphere whose radius is about 0.4 of its atom's shortest bond, so a change in that bond at the face changes the value by that alone.", "The cut isn't flat, but goes round some atoms.", "The cut breaks 12.0 V–S (2.54 Å) bonds per nm², for the two new faces together.", "The slab is bare and stoichiometric. A learned potential (PET-OMat) chose its cut and starting positions, from which r²SCAN relaxed it. A reconstruction may have been missed, and no other thickness was tried.", "The remaining notes are on the crystal's structure and ground state.", "Without a U, r²SCAN can turn an insulating sulfide or selenide with moments into a metal, as r²SCAN did GaV₄S₈ in our tests, though most such metals had no gap in HSE06 either.", "r²SCAN can give a metal moments that are too large, or that the real one lacks, and can choose the wrong order."], "caution": "Some of these results are doubtful; see the notes after them.", "structure": {"cell": {"a": 9.703}, "sites": [["Ga", "4a", 0, 0, 0], ["V", "16e", 0.3938, 0.3938, 0.3938], ["S", "16e", 0.1357, 0.1357, 0.1357], ["S", "16e", 0.6284, 0.6284, 0.6284]], "relaxed_in": "r²SCAN", "starting_structure": "a measured one from the Crystallography Open Database", "slab": {"atoms": 39, "thickness_A": 10.3, "surface_cell": {"a": 6.86, "b": 9.7, "gamma": 90.0}}}, "values": {"surface_energy_J_per_m2": 0.6, "work_function_eV": 5.31, "tensile_surface_stress_averaged_over_directions_N_per_m": -0.2, "outer_atoms_move_out_from_slab_middle_A": {"S": 0.1}, "moment_within_spheres_of_topmost_atoms_μB": {"V": 0.38}, "their_moment_within_spheres_in_the_crystal_μB": {"V": 1.15}}, "ground_state": {"method": "r²SCAN", "program": "dft", "energy_above_hull_meV_per_atom": 0, "magnetic_order": "ferromagnetic"}, "notes_on_the_results": {"notes": ["The slab was started in the crystal's magnetic order, and no other was tried, but the spins of some V atoms near a face turned over.", "The remaining notes are on the crystal's structure and ground state.", "The V ions lie on a symmetry axis and, by a rough count from the net moment, may have their d level partly filled, and no run started from a Jahn–Teller distortion that alternates from ion to ion. So r²SCAN could have missed a gap that needs such a distortion, or an order of the orbitals or charges."]}, "run_times": {"this_property": ["The learned potential PET-OMat, first guess at the structure, which DFT may not use (13 atoms): 12 s on 4 vCPUs (AMD EPYC).", "The learned potential PET-OMat, screening and relaxations of candidate slabs, 3 runs (at most 96 atoms): from 65 s (1 face) to 2.8 min (8 faces) on 16 vCPUs, summing to 5.4 min.", "r²SCAN relaxation in a fixed cell (39 atoms, 36 k-points, spin-polarised, cell with vacuum, 6 steps): 58 s on 16 vCPUs (AMD EPYC).", "r²SCAN single point, 6 runs (spin-polarised): from 45 s (39 atoms, 64 k-points, cell with vacuum) to 2.5 min (13 atoms, 912 k-points) on 16 vCPUs (AMD EPYC), summing to 8.6 min.", "r²SCAN relaxation in a fixed cell, 2 runs (spin-polarised, cell with vacuum): 2.8 min (26 atoms, 36 k-points, 5 steps) and 29 min (39 atoms, 24 k-points, 9 steps) on 16 vCPUs (AMD EPYC).", "Together these used 12 vCPU-hours.", "These runs were for 3 cuts of its faces together."]}}